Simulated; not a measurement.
{"formula": "Sc2Mo2C3", "space_group": "C2/m", "property": "electric field gradients and quadrupole couplings", "method": {"name": "r²SCAN", "program": "dft", "known_error": "In our tests on 74 crystals, 83 quadrupole couplings of various elements lay typically 10% from the measured ones, and within 25% four times in five, though small ones can be far off."}, "notes": ["The gradients are for atoms at rest. Vzz is the tensor's principal value of largest size. A coupling is the size of eQVzz/h, for the isotope's tabulated quadrupole moment Q (Stone, IAEA, INDC(NDS)-0833, 2021). A site's number counts its element's sites in the structure's order."], "caution": "Some of these results are doubtful; see the notes after them.", "structure": {"cell": {"a": 11.106, "b": 3.259, "c": 5.44, "beta": 111.77}, "sites": [["Sc", "4i", 0.3791, 0, 0.69], ["Mo", "4i", 0.1433, 0, 0.8551], ["C", "2a", 0, 0, 0], ["C", "4i", 0.271, 0, 0.2547]], "relaxed_in": "r²SCAN", "starting_structure": "a calculated one from the Alexandria database"}, "values": {"sites": {"Sc": {"Vzz_1e21_V_per_m2": -3.36, "asymmetry": 0.46, "Vzz_axis": "towards a neighbouring C", "isotope": "45Sc", "quadrupole_coupling_size_MHz": 17.9, "highest_NQR_line_MHz": 3.75}, "Mo": {"Vzz_1e21_V_per_m2": -11.3, "asymmetry": 0.3, "isotope": "95Mo", "quadrupole_coupling_size_MHz": 6.02, "highest_NQR_line_MHz": 1.77}, "C1": {"Vzz_1e21_V_per_m2": -2.28, "asymmetry": 0.4}, "C2": {"Vzz_1e21_V_per_m2": 1.19, "asymmetry": 0.11}}}, "ground_state": {"method": "r²SCAN", "program": "dft", "energy_above_hull_meV_per_atom": 48, "magnetic_order": "none"}, "notes_on_the_results": {"notes": ["At Mo, C1 and C2, a coarser mesh of k-points may change the gradient by up to a quarter, or by 0.04 × 10²¹ V/m² where it is small.", "The remaining notes are on the crystal's structure and ground state.", "The crystal lies 48 meV per atom above another structure of this formula, one from OQMD in space group C2/m too but with its atoms arranged differently."]}, "run_times": {"this_property": ["r²SCAN single point with electric field gradients, 2 runs (7 atoms): 14 s (4,704 k-points) and 17 s (2,160 k-points) on 16 vCPUs."]}}